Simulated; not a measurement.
{"material": "amorphous SiO₂/largely crystalline HfO₂ with an oxide layer of Ag, at 10.9×10¹⁴ cations/cm²", "family": "thinner and thicker dipole layers between amorphous silica and largely crystalline hafnia", "design": {"dopant": "Ag", "codopant": null, "share": 50, "cations": 12}, "added_cations_1e14_per_cm2": {"Ag": 10.88}, "method": "Learned potentials made this structure. NEP89 quenched the two films, and PET-MAD relaxed them, and then, with every mass set to 25 u, melted the middle of the stack at 5000 K, held it at 3200 K for 4.5 ps, cooled it to 1400 K in 9 ps and then to 100 K, and relaxed it. r²SCAN at 500 eV (PAW, Γ point, dipole correction) then relaxed it for up to 12 steps, towards 0.12 eV/Å. Atoms tagged 0 stayed where the potentials put them, and those tagged 2 moved as one body. The undoped stacks' and crystalline oxides' values were calculated beforehand in the DFT code, with the same PAW files. A threshold shift is the vacuum step of a blank, which is the same stack with a layer of HfO₂, less this stack's. The blank's layer has as many cations as this one. What HSE06 adds to the blank is taken from a blank with eight. No cell was tested for whether bonds still join the silica to the hafnia.", "check_against_measurements": "At this dose the method failed its check. With La, Al and Y, mean shifts from the blank were 0.37 V off, where predicting no shift gives 0.29, though the three came out in the measured order. From the stack with no layer, which wasn't the check's zero, they were 0.20 V off. The measured values were interpolated or scaled from other doses, and the other elements and quantities are unchecked at this one. No measured shift was compared for Ag.", "limits": "There is no silicon channel, gate metal or fixed charge, and the layer was put at the interface by hand. The potentials have no explicit long-range electrostatics. PET-MAD's energies favour large dipoles more than r²SCAN's do, so it probably exaggerates differences between layers. The slab's free faces can set its gap. The melt's height is fixed by an assumed volume for each oxide, which the added thickness mostly repeats.", "note": "This is one small glass. Its step scatters from glass to glass by 0.6 to 1.2 V, depending on the layer, so only the mean of many is a prediction. A state's shares are as the DFT code divides it among the atoms, and another division would give other shares.", "zero_of_the_shifts": "The blank only adds HfO₂ to HfO₂, which should shift nothing, yet its vacuum step lies 0.41 ± 0.05 V from that of the stack with no layer, for an unknown cause. So the zero of these shifts is unsure by about that much, and those from the blank were mostly more negative than the measured ones.", "threshold_shift_of_all_cells_V": {"mean": -1.134, "standard_error": 0.082, "cells": 111, "mean_from_the_stack_with_no_layer": -0.73}, "left_out_of_the_mean_because": "the gap was under 0.2 eV", "r2SCAN": {"vacuum_step_hafnia_less_silica_eV": 0.668, "slab_gap_eV": 0.09, "highest_filled_state_shares": {"O": 0.93, "Si": 0.0, "Hf": 0.05, "Ag": 0.02}, "lowest_empty_state_shares": {"O": 0.31, "Si": 0.02, "Hf": 0.01, "Ag": 0.66}, "threshold_shift_V": -2.218, "largest_force_left_eV_per_angstrom": 0.215, "dopants": {"Ag": {"effective_coordination_number": 2.65, "oxygen_bond_angstrom": 2.268, "share_of_its_oxygens_on_Si": 0.88, "share_of_its_oxygens_on_Hf": 0.36}}, "Si_O_Si_bridges": 41, "oxygens_on_one_Si": 15, "O_O_bonds": 0}, "structure_from_the_learned_potentials": {"cell_angstrom": [10.5, 10.5, 29.0], "elements": "O Si Si O O O Si O O O O Si O Si Si O Si Si O O O Si Si O O O O O O O O O Si O O O Si Si O O O Si O O O O Si O Si O Si O O O O Si O O Si Si O O Si Si O O Si O Si O O O Hf O O Hf O O Hf O O O Hf Hf Hf O O Hf O O Hf O O Hf O O O Hf O O O O O O Hf Hf O O O O O O O O O O O Hf Hf O O O O O O Hf Hf O O Hf O O Hf Hf Hf O O O O Hf O Hf Hf Hf Ag Ag O O Ag Ag O Ag Ag Ag Ag Ag O O Ag O Ag Ag", "tags": "110111100111101011111011101101111001010000000011000001100111110010010000122122112221122122111222111111122111211212221221112122122211222221111221111111111111111111", "positions_angstrom": [[1.668, 2.95, 9.686], [2.058, 8.516, 9.301], [0.545, 3.571, 8.659], [2.43, 8.474, 11.017], [1.395, 3.973, 12.721], [0.832, 9.815, 12.863], [2.253, 9.698, 12.039], [4.433, 6.752, 5.073], [5.133, 9.379, 5.568], [0.432, 8.998, 9.858], [4.842, 5.454, 9.324], [8.663, 4.868, 10.203], [4.511, 9.933, 15.39], [8.955, 9.348, 6.709], [3.219, 9.063, 14.912], [5.259, 4.156, 5.128], [0.983, 5.178, 13.765], [5.722, 9.746, 16.455], [1.089, 1.591, 14.246], [3.809, 1.52, 9.265], [8.599, 4.572, 11.786], [8.358, 6.497, 7.963], [6.051, 4.045, 14.807], [8.373, 6.953, 12.696], [2.35, 0.683, 11.274], [4.256, 7.725, 7.51], [8.726, 6.395, 9.564], [7.203, 4.988, 14.056], [6.817, 6.023, 7.886], [3.36, 9.37, 13.235], [6.916, 8.691, 16.013], [7.212, 1.301, 20.302], [4.58, 0.061, 9.095], [9.848, 2.943, 7.685], [9.446, 10.3, 7.923], [8.771, 0.872, 17.879], [4.066, 5.213, 5.506], [2.295, 1.434, 9.795], [5.896, 3.523, 7.539], [5.955, 1.586, 5.613], [10.474, 4.151, 5.396], [6.244, 3.152, 5.993], [1.408, 8.662, 7.746], [2.59, 8.597, 5.505], [10.284, 9.016, 5.784], [8.441, 7.936, 7.283], [8.47, 5.421, 13.175], [9.58, 0.762, 10.407], [6.064, 0.06, 6.227], [7.864, 3.404, 5.806], [1.165, 8.214, 6.213], [2.559, 4.74, 5.059], [1.379, 4.453, 7.562], [5.537, 10.214, 10.332], [1.208, 0.719, 8.828], [1.242, 4.994, 6.01], [0.971, 6.608, 6.042], [2.573, 6.834, 9.169], [0.73, 0.049, 14.374], [10.356, 10.42, 9.259], [3.325, 9.55, 9.023], [7.285, 4.184, 9.637], [9.262, 3.897, 6.471], [3.867, 6.323, 8.299], [1.786, 9.719, 15.303], [5.434, 0.229, 7.727], [4.122, 8.143, 5.912], [5.437, 3.038, 13.674], [6.134, 4.733, 8.6], [9.126, 5.378, 7.112], [7.634, 10.082, 6.07], [3.843, 5.244, 7.106], [3.812, 2.5, 18.753], [5.474, 7.823, 22.124], [5.472, 0.046, 21.931], [8.571, 9.98, 16.452], [8.973, 7.822, 22.123], [7.225, 5.336, 23.886], [0.285, 7.723, 18.511], [10.453, 9.255, 19.741], [8.976, 0.046, 21.931], [0.222, 2.896, 23.936], [8.973, 4.043, 23.513], [9.089, 4.989, 19.701], [7.033, 2.357, 17.789], [3.722, 5.337, 23.886], [8.971, 2.572, 22.123], [3.291, 5.539, 16.489], [3.722, 8.145, 23.938], [7.223, 2.895, 23.941], [8.936, 0.139, 19.823], [0.234, 1.17, 20.328], [1.3, 6.574, 13.007], [8.974, 9.292, 23.514], [0.224, 8.145, 23.937], [0.224, 0.087, 23.888], [9.493, 6.138, 18.153], [1.887, 5.134, 19.843], [6.792, 3.318, 16.036], [5.357, 1.222, 18.367], [8.316, 3.535, 18.68], [7.357, 9.37, 19.536], [0.339, 6.566, 20.298], [0.222, 5.337, 23.886], [1.974, 4.043, 23.512], [3.655, 7.921, 18.664], [3.738, 6.61, 20.278], [6.703, 0.553, 16.409], [7.223, 0.085, 23.888], [3.637, 1.276, 20.366], [3.589, 4.044, 20.051], [8.975, 5.296, 21.928], [7.188, 5.968, 20.168], [1.974, 0.045, 21.931], [5.474, 5.297, 21.93], [5.474, 2.572, 22.125], [5.647, 3.66, 18.601], [5.474, 4.043, 23.513], [7.223, 6.708, 22.412], [2.031, 6.398, 18.114], [3.361, 7.562, 15.457], [0.378, 3.993, 19.734], [1.974, 2.571, 22.123], [9.687, 8.592, 17.104], [3.723, 2.896, 23.939], [3.723, 1.456, 22.414], [5.35, 5.291, 19.689], [7.224, 8.144, 23.94], [1.972, 5.296, 21.929], [1.974, 9.292, 23.513], [3.0, 3.819, 17.363], [3.849, 9.29, 20.077], [0.222, 6.707, 22.412], [5.474, 9.293, 23.514], [0.222, 1.457, 22.413], [1.973, 7.823, 22.121], [3.723, 0.086, 23.889], [9.671, 10.341, 14.812], [2.247, 1.286, 18.236], [1.882, 0.031, 19.739], [4.699, 6.24, 17.929], [7.222, 1.457, 22.414], [3.723, 6.708, 22.412], [5.646, 10.326, 19.808], [0.0, 2.133, 12.19], [10.203, 7.785, 11.689], [9.816, 5.059, 14.061], [1.697, 5.086, 15.214], [8.546, 10.157, 12.776], [3.358, 3.303, 13.253], [10.12, 4.306, 9.781], [3.612, 6.237, 13.425], [5.709, 9.746, 12.626], [7.388, 7.951, 14.187], [1.674, 2.222, 16.262], [6.78, 1.746, 12.637], [5.113, 9.174, 17.846], [4.815, 5.034, 15.211], [9.498, 5.339, 16.246], [1.984, 8.95, 18.302], [2.008, 5.522, 10.992], [7.518, 0.337, 10.353]]}, "structure_after_r2SCAN": {"cell_angstrom": [10.5, 10.5, 29.0], "elements": "O Si Si O O O Si O O O O Si O Si Si O Si Si O O O Si Si O O O O O O O O O Si O O O Si Si O O O Si O O O O Si O Si O Si O O O O Si O O Si Si O O Si Si O O Si O Si O O O Hf O O Hf O O Hf O O O Hf Hf Hf O O Hf O O Hf O O Hf O O O Hf O O O O O O Hf Hf O O O O O O O O O O O Hf Hf O O O O O O Hf Hf O O Hf O O Hf Hf Hf O O O O Hf O Hf Hf Hf Ag Ag O O Ag Ag O Ag Ag Ag Ag Ag O O Ag O Ag Ag", "tags": "110111100111101011111011101101111001010000000011000001100111110010010000122122112221122122111222111111122111211212221221112122122211222221111221111111111111111111", "positions_angstrom": [[1.685, 3.045, 9.705], [2.062, 8.586, 9.295], [0.545, 3.571, 8.659], [2.447, 8.613, 10.998], [1.162, 4.68, 12.727], [0.78, 10.166, 12.741], [2.206, 9.876, 11.971], [4.433, 6.752, 5.073], [5.133, 9.379, 5.568], [0.451, 9.113, 9.852], [4.841, 5.458, 9.314], [8.663, 4.928, 10.195], [4.479, 10.538, 15.181], [8.955, 9.348, 6.709], [3.157, 9.638, 14.846], [5.259, 4.156, 5.128], [0.766, 5.881, 13.791], [5.676, 10.396, 16.284], [1.172, 2.11, 13.866], [3.778, 1.615, 9.113], [8.631, 4.879, 11.79], [8.358, 6.497, 7.963], [5.764, 4.58, 14.738], [8.024, 7.303, 12.595], [2.419, 0.806, 11.175], [4.256, 7.725, 7.51], [8.767, 6.433, 9.538], [6.988, 5.221, 13.823], [6.817, 6.023, 7.886], [3.315, 9.62, 13.161], [6.926, 9.366, 15.865], [7.103, 2.182, 20.04], [4.539, 0.158, 9.059], [9.848, 2.943, 7.685], [9.446, 10.3, 7.923], [8.643, 1.633, 17.687], [4.066, 5.213, 5.506], [2.295, 1.534, 9.726], [5.896, 3.523, 7.539], [5.955, 1.586, 5.613], [10.474, 4.151, 5.396], [6.244, 3.152, 5.993], [1.408, 8.662, 7.746], [2.59, 8.597, 5.505], [10.284, 9.016, 5.784], [8.441, 7.936, 7.283], [8.269, 5.783, 13.096], [9.49, 0.831, 10.384], [6.064, 0.06, 6.227], [7.864, 3.404, 5.806], [1.165, 8.214, 6.213], [2.559, 4.74, 5.059], [1.379, 4.453, 7.562], [5.488, 10.411, 10.332], [1.147, 0.848, 8.802], [1.242, 4.994, 6.01], [0.971, 6.608, 6.042], [2.596, 6.889, 9.192], [0.719, 0.612, 14.124], [10.322, 10.507, 9.258], [3.318, 9.622, 8.968], [7.284, 4.22, 9.656], [9.262, 3.897, 6.471], [3.867, 6.323, 8.299], [1.748, 10.38, 15.149], [5.434, 0.229, 7.727], [4.122, 8.143, 5.912], [5.079, 3.403, 13.846], [6.134, 4.733, 8.6], [9.126, 5.378, 7.112], [7.634, 10.082, 6.07], [3.843, 5.244, 7.106], [3.74, 3.248, 18.552], [5.331, 8.691, 21.953], [5.33, 0.914, 21.76], [8.552, 10.775, 16.251], [8.83, 8.69, 21.952], [7.082, 6.205, 23.714], [0.192, 8.54, 18.316], [10.333, 10.085, 19.503], [8.833, 0.914, 21.76], [0.08, 3.764, 23.764], [8.83, 4.912, 23.341], [8.936, 5.904, 19.558], [6.971, 3.154, 17.81], [3.579, 6.205, 23.715], [8.828, 3.44, 21.952], [3.194, 6.208, 16.383], [3.58, 9.013, 23.767], [7.08, 3.763, 23.77], [8.83, 0.955, 19.684], [0.116, 1.988, 20.138], [1.053, 7.277, 13.057], [8.832, 10.161, 23.343], [0.081, 9.013, 23.766], [0.081, 0.956, 23.717], [9.282, 7.065, 17.981], [1.708, 5.955, 19.73], [6.495, 4.043, 16.061], [5.251, 1.926, 18.123], [8.239, 4.473, 18.428], [7.242, 10.178, 19.439], [0.167, 7.432, 20.103], [0.079, 6.206, 23.715], [1.831, 4.911, 23.341], [3.551, 8.671, 18.466], [3.595, 7.424, 20.108], [6.604, 1.234, 16.096], [7.08, 0.954, 23.717], [3.516, 2.074, 20.181], [3.37, 4.851, 19.74], [8.832, 6.165, 21.757], [7.036, 6.813, 19.998], [1.831, 0.914, 21.76], [5.331, 6.165, 21.758], [5.331, 3.44, 21.954], [5.593, 4.345, 18.717], [5.331, 4.912, 23.342], [7.08, 7.576, 22.241], [1.906, 7.106, 17.942], [3.263, 8.223, 15.557], [0.179, 4.853, 19.604], [1.831, 3.439, 21.952], [9.696, 9.401, 16.802], [3.58, 3.764, 23.767], [3.58, 2.325, 22.243], [5.213, 6.076, 19.583], [7.081, 9.013, 23.768], [1.83, 6.165, 21.758], [1.831, 10.161, 23.342], [3.17, 4.343, 16.917], [3.738, 10.086, 19.849], [0.08, 7.575, 22.24], [5.331, 10.161, 23.343], [0.079, 2.325, 22.242], [1.83, 8.691, 21.95], [3.58, 0.955, 23.718], [9.637, 11.092, 14.557], [2.141, 2.038, 18.027], [1.76, 0.828, 19.567], [4.582, 6.926, 17.783], [7.08, 2.325, 22.243], [3.58, 7.576, 22.24], [5.516, 11.119, 19.657], [-0.011, 2.755, 12.048], [9.944, 8.148, 11.71], [9.594, 5.667, 14.068], [1.507, 5.775, 15.205], [8.476, 10.486, 12.707], [3.065, 3.806, 13.32], [10.076, 4.255, 9.793], [3.449, 6.855, 13.269], [5.71, 9.632, 12.412], [7.38, 8.313, 14.236], [1.739, 2.753, 15.971], [6.242, 1.548, 13.778], [5.083, 9.856, 17.667], [4.676, 5.791, 14.938], [9.16, 6.252, 16.114], [1.894, 9.714, 18.122], [2.003, 5.801, 11.049], [7.445, 0.546, 10.318]]}, "run_times": ["melt and quench of 2 cells with the learned potential PET-MAD, 64 runs (162 atoms): 2,714 to 6,648 s each on 4 vCPUs (AMD EPYC, Intel Xeon).", "r²SCAN relaxation, 126 runs (162 atoms): 126 to 1,139 s each on 16 vCPUs (AMD EPYC, Intel Xeon).", "HSE06 single point, 3 runs (162 atoms): 479 to 527 s each on 16 vCPUs (AMD EPYC)."]}